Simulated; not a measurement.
{"formula": "In2Te3", "space_group": "Cc", "property": "refractive index and optical absorption", "method": {"name": "r²SCAN+rVV10 by independent particles, moved to HSE06's gap, without excitons, local fields, phonons or spin–orbit coupling", "program": "dft", "known_error": "In our tests on 54 crystals with direct gaps over 1.2 eV, it missed the refractive index measured below the gap by 3% on average, while Abbe numbers were about a quarter too high, and absorption near the edge was often only half the measured."}, "notes": ["If p, d or f levels of Te form a band edge, spin–orbit coupling mixes them, which can shrink the spread between polarisations.", "The onsets share the error of HSE06's gap. In our tests on 150 semiconductors to which it gave 1 to 4 eV, HSE06 missed the measured gap by 0.3 eV on average, and was up to about 1 eV too narrow in ionic ones.", "The remaining notes are on the crystal's structure and ground state.", "Without spin–orbit coupling, a narrow gap in r²SCAN+rVV10 of a compound of Sb, Te, Hg or Tl can be too wide as well as too narrow.", "With spin–orbit coupling a gap in r²SCAN+rVV10 is usually too narrow, so it needn't be nearer the real one than the gap without."], "caution": "Some of these results are doubtful; see the notes after them.", "values": {"refractive_index_at_long_wavelengths": 2.97, "electronic_permittivity": 8.83, "refractive_index_at_589_nm": 3.59, "refractive_index_at_589_nm_by_polarisation": {"at 27° from a": 3.49, "along b": 3.54, "at 57° from c": 3.73}, "birefringence_at_long_wavelengths": 0.114, "birefringence_at_589_nm": 0.246, "abbe_number": null, "onset_of_direct_absorption_at_1_per_μm_eV": 1.42, "onset_above_band_gap_eV": 0.21, "onset_of_direct_absorption_at_10_per_μm_eV": 2.12, "direct_absorption_at_589_nm_per_μm": 9.1, "efficiency_of_an_ideal_solar_cell_0.5_μm_thick_by_direct_absorption_percent": 27.5}, "structure": {"cell": {"a": 13.137, "b": 7.614, "c": 8.373, "beta": 120.33}, "sites": [["In", "4a", 0, 0.0663, 0], ["In", "4a", 0.1612, 0.4068, 0.4978], ["Te", "4a", 0.0127, 0.4236, 0.1094], ["Te", "4a", 0.2194, 0.0806, 0.6531], ["Te", "4a", 0.3605, 0.3752, 0.1109]], "relaxed_in": "r²SCAN+rVV10", "starting_structure": "a calculated one from the Open Quantum Materials Database"}, "ground_state": {"method": "r²SCAN+rVV10", "program": "dft", "energy_above_hull_meV_per_atom": 7, "magnetic_order": "none"}, "notes_on_the_results": {"notes": ["Every transition is moved up by 0.34 eV, which makes the least direct gap 1.21 eV, as in HSE06. That is also its band gap.", "The transition across r²SCAN+rVV10's least direct gap, at Γ, is allowed: its Kane energy 2|p|²/m is 2.11 eV, as a mean over polarisations.", "Some polarisation reaches 1 per μm at 1.24 eV, and at 1.75 eV all of them do, a spread of 0.51 eV. The first polarisation lies at 3° from c and the last nearly perpendicular to the bc plane, 86° apart.", "Up to 8 eV, the mean ε₂, smoothed, has a peak of 13 at 4.1 eV.", "Light of 589 nm lies above the direct gap, so the index there is the real part of a complex one, which we haven't tested and which can change fast with the wavelength. The mean index rises by 0.1556 from 656 to 486 nm, for an Abbe number of 16.6, which doesn't count, since the crystal absorbs at or near those wavelengths.", "Sunlight (AM1.5G) offers 39.6 mA/cm² above the band gap of 1.21 eV, of which a film 500 nm thick on a mirror, with no reflection at its front, absorbs 32.9. With only the radiative loss of a perfect absorber with that gap, a film's efficiency would be 27.5%.", "Spin–orbit coupling, which is left out, narrows the least direct gap by 0.19 eV, and may move the onsets by as much. The absorption at 589 nm could then be much stronger.", "The remaining notes are on the crystal's structure and ground state.", "The crystal lies 7 meV per atom above another structure of this formula, one from our own calculations in space group Cc too but with its atoms arranged differently."]}, "run_times": {"this_property": ["HSE06 single point with band energies (10 atoms, 48 k-points, bands at 4 k-points): 65 s on 16 vCPUs (AMD EPYC).", "r²SCAN+rVV10 single point with independent-particle optics, 2 runs (10 atoms, 96 k-points): 73 s (1 k-point for the optics, 18 empty bands) and 20 min (62 empty bands) on 4 vCPUs (AMD EPYC).", "Together these used 1.7 vCPU-hours."]}}